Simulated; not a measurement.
{"formula": "Li2PbGeS4", "space_group": "I-42m", "property": "an insulator's quasiparticle gap, as photoemission measures it", "method": {"name": "a repeat of G₀W₀, starting from the crystal as relaxed in r²SCAN", "program": "VASP 6.6.1", "settings": {"start": "r²SCAN"}, "as_run": ["G₀W₀ was repeated only on a coarser k-mesh and with the smaller bases, with no estimate of the repeat's own error. The corrections for finer meshes and for the largest basis are our DFT code's in both results, and are unchecked."], "by_quantity": ["band gap, least direct gap: G₀W₀ from r²SCAN"], "the_first_calculation_in_general": "One step of many-body perturbation theory corrects a starting functional's band edges for screened exchange and correlation. Excitons, phonons and spin–orbit coupling, which usually lower absorption edges, are left out. Started from r²SCAN it averaged 0.1 eV above 24 simple solids' measured gaps, and started from HSE06 0.3, scattering by 0.2. From r²SCAN, shallow filled d levels left gaps too narrow, by 1.4 eV in CuCl and 0.5 in ZnO, probably partly because our basis is incomplete. Our DFT code calculates the quasiparticle levels. Our own scripts extrapolate them in plane waves and k-points, interpolate the corrections onto the crystal's denser bands, and for heavy atoms may estimate spin–orbit coupling from its effect in r²SCAN."}, "caution": "Some of these results are doubtful; see the notes after them.", "structure": {"cell": {"a": 6.523, "c": 7.871}, "sites": [["Li", "4d", 0, 0.5, 0.25], ["Pb", "2a", 0, 0, 0], ["Ge", "2b", 0, 0, 0.5], ["S", "8i", 0.197, 0.197, 0.3388]], "relaxed_in": "r²SCAN", "starting_structure": "a measured one from the Crystallography Open Database"}, "values": {"band_gap_by_G₀W₀_from_r²SCAN_in_eV": 3.57, "least_direct_gap_by_G₀W₀_from_r²SCAN_in_eV": 3.63, "excess_of_the_least_direct_gap_over_the_band_gap_by_G₀W₀_from_r²SCAN_in_eV": 0.06}, "notes_on_the_results": {"notes": ["VASP repeated G₀W₀ from r²SCAN on the ground state's structure, with its own PAW files, on 16 k-points. A band edge lies off that mesh, so the two codes are taken to differ there as they do on it. VASP also repeated the runs that extrapolate the basis, up to a cutoff of 165 eV in the screening, on a coarse mesh. The corrections for finer meshes and higher cutoffs are our DFT code's.", "Band gap by G₀W₀: 3.57 eV with VASP's runs in place of those of our DFT code, against 3.53 from our DFT code alone. The least direct gap is 3.63 eV, against 3.58.", "G₀W₀ was repeated only on a coarser k-mesh and with the smaller bases, with no estimate of the repeat's own error. The corrections for finer meshes and for the largest basis are our DFT code's in both results, and are unchecked."]}, "run_times": {"this_calculation": ["VASP, G₀W₀@r²SCAN quasiparticle energies with their ground state, 4 runs (8 atoms): from 2.0 min (4 k-points, 448 bands, 105 eV screening cutoff) to 4.4 min (16 k-points, 416 bands, 100 eV screening cutoff) on 16 vCPUs, summing to 12 min."]}}